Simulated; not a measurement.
{"title": "On bare rutile TiO₂(110), one Ti atom takes 4 CF₃COO", "sort": "removal by an acid", "process": "A model of a step in thermal atomic layer etching. Materials and reagents are varied systematically, so this pair needn't be a known or workable etch.", "surface": "bare rutile TiO₂(110). The reacting atom is one of the top Ti atoms, chosen for its low coordination. It starts with 5 O as neighbours.", "notation": "Each energy is that of its equation's right side less the left, so it's negative where energy is released. What isn't in square brackets is a gas.", "series": [{"series": "On oxides, a metal atom takes 4 CF₃COO", "what_changes": "the surface", "here": "bare rutile TiO₂(110)"}, {"series": "On the (110) face of a rutile dioxide, a metal atom takes 4 CF₃COO", "what_changes": "the compound", "here": "TiO₂"}, {"series": "On bare rutile TiO₂(110), one Ti atom takes 4 of an anionic ligand", "what_changes": "the ligand", "here": "CF₃COO"}, {"series": "On bare rutile TiO₂(110), one Ti atom takes one CF₃COO after another", "what_changes": "their number", "here": 4}, {"series": "On oxides, a metal atom takes as many CF₃COO as its valence", "what_changes": "the surface", "here": "bare rutile TiO₂(110)"}], "method": {"slab": "The slab was cut from the bulk crystal, with 3 trilayers, of which the lowest is held. Its back has split water, which stands in for the crystal below. For this record DFT relaxed all but the 54 held atoms of the slab's 126 (Ti₃₆H₁₂O₇₈), in a periodic cell of 10.97 by 10.97 Å at 72° (1.15 nm²) that is 30 Å high.", "dft": "Plane-wave PAW DFT in our DFT code, with a cutoff of 570 eV (around which the plane waves fade out), the Γ point alone, Gaussian smearing of 0.02 eV and a dipole correction. Each gas is one molecule in a box, at the same cutoff. Structures were converged on r²SCAN+rVV10's own forces, to 0.03 eV/Å unless a doubt says otherwise, by our optimiser, in which a learned potential only chooses the next point. Each energy is then a single point with a search for lower electronic states, magnetic ones included. The values in HSE06-D3(BJ), rev-vdW-DF2, RPBE and ωB97M-V are such single points on r²SCAN+rVV10's structures, and not those methods' own minima or saddles. RPBE has no dispersion term, so can put a state that dispersion binds, as it does a large adsorbed molecule, far too high.", "search": "Each changed surface was searched with the potential PET-MAD-S 1.6, learned from r²SCAN without spin, with D3(BJ) added, in 480 to 672 relaxations from random starts, short hot dynamics, ligands placed anew, hops of anions and hops of protons. Only forms in which every ligand is whole and bonded to the reacting atom, and no other metal atom has moved by over 1.6 Å, were counted. Those counts include a deeper search, from new starts and with more moves of anions, for the surface with 3 CF₃COO on its Ti atom and 3 H on its O atoms, the surface with 4 CF₃COO on its Ti atom and 4 H on its O atoms and the surface without its Ti atom and with 4 H in its place. The vacancy was also searched without the limit on moves, which gained 0.1 eV at most. Molecules' shapes and spins were searched with the learned potential OrbMol-v2. DFT relaxed the lowest one or few of each, and its own lowest is given. A lower form may exist.", "crystal": "The bulk crystal is TiO₂ in the space group P4_2/mnm, relaxed in r²SCAN+rVV10, with a 4×4×7 mesh of k-points."}, "known_errors": ["This sort missed our check against whether acetylacetone etches oxide powders continuously, a little or not at all, which tests only an order. Over 9 cases, the energy of an atom's whole removal from one flat face in r²SCAN+rVV10 put 7 of 20 like pairs (35%) in the measured order, where the mark was 75% and chance gives 50%. So these energies alone don't tell which oxides an acid etches. No other acid was tested. Split afterwards, 4 of 6 pairs of one valence were right, but only 3 of the other 14. The likely reason is that these energies lack the entropy of the gas that is used up, and so favour a metal that takes more ligands.", "A search with twice the effort and another seed led DFT to a form of one of the changed surfaces over 0.1 eV lower in 11 of 46 repeated cases (by up to 1.33 eV). Those repeats were made without any deeper search. On halides, slabs with 1.5 to 2.1 times the atoms changed 12 cases' energies by 0.076 eV on average (2.1% of their mean size), and by at most 0.22. VASP, on the same structures and where it found the same total moments, changed 26 cases' energies by 0.035 eV on average (1.3% of their mean size), and by at most 0.18. A finer k-mesh changed 24 cases' energies by 0.007 eV on average (0.2% of their mean size), and by at most 0.08.", "With two or more ligands on the atom, one search alone can miss a far lower form. ", "Molecules and crystals passed our check of the changes between like cases, against measured or tabulated enthalpies, which include the vibrations that these energies lack. r²SCAN+rVV10's mean errors, with their shares of the enthalpies' mean size, were 0.17 eV (5%) for 19 sublimations of halides, 0.10 eV (9%) for 13 gaseous dimers and adducts, 0.31 eV (33%) for 9 gas reactions that each exchange two to four F for Cl (half of it from InF₃ alone) and 0.33 eV (35%) for 4 reactions that form gaseous acetylacetonates. In the first two groups its values mostly lie above the enthalpies. On r²SCAN+rVV10's structures the four shares were 4, 8, 50 and 52% in HSE06-D3(BJ); 11, 10, 39 and 46% in rev-vdW-DF2; 43, 42, 41 and 53% in RPBE; 4, 5, 35 and 24% in ωB97M-V.", "Energies are electronic ones, extrapolated to no smearing, with no zero-point, thermal or entropy terms and no spin–orbit coupling. They hold for this slab and coverage, and the slab's size wasn't varied for this case.", "These are differences between minima. No barrier was calculated, nor any decomposition of the ligands, and each gas is the one written molecule, though some would condense or form larger ones."], "doubts": ["Some of these results are doubtful; see the notes after them."], "values": [{"quantity": "energy to take up the last ligand from its acid", "definition": "[the surface with 3 CF₃COO on its Ti atom and 3 H on its O atoms] + CF₃COOH → [the surface with 4 CF₃COO on its Ti atom and 4 H on its O atoms]", "eV": {"r²SCAN+rVV10": -1.2, "HSE06-D3(BJ)": -0.9, "rev-vdW-DF2": -0.89, "RPBE": 0.52, "ωB97M-V": -1.13}, "agreement": "The 4 methods with dispersion agree on the sign, and span 0.31 eV, or 26% of r²SCAN+rVV10's value. RPBE, without dispersion, has the opposite sign to r²SCAN+rVV10."}, {"quantity": "energy for the atom to leave with its ligands", "definition": "[the surface with 4 CF₃COO on its Ti atom and 4 H on its O atoms] → [the surface without its Ti atom and with 4 H in its place] + Ti(CF₃COO)₄", "eV": {"r²SCAN+rVV10": 4.21, "HSE06-D3(BJ)": 4.31, "rev-vdW-DF2": 3.52, "RPBE": 0.15, "ωB97M-V": 4.33}, "agreement": "The 4 methods with dispersion agree on the sign, and span 0.81 eV, or 19% of r²SCAN+rVV10's value. RPBE, without dispersion, has the same sign as r²SCAN+rVV10."}, {"quantity": "energy of the whole removal from this site", "definition": "[the starting surface] + 4 CF₃COOH → [the surface without its Ti atom and with 4 H in its place] + Ti(CF₃COO)₄", "eV": {"r²SCAN+rVV10": -1.12, "HSE06-D3(BJ)": -0.37, "rev-vdW-DF2": -0.73, "RPBE": 0.22, "ωB97M-V": -0.88}, "agreement": "The 4 methods with dispersion agree on the sign, and span 0.75 eV, or 67% of r²SCAN+rVV10's value. RPBE, without dispersion, has the opposite sign to r²SCAN+rVV10."}, {"quantity": "energy of the whole removal from the bulk crystal", "definition": "[one Ti atom's share of the bulk crystal] + 4 CF₃COOH → Ti(CF₃COO)₄ + 2 H₂O", "eV": {"r²SCAN+rVV10": 0.76, "HSE06-D3(BJ)": 1.34, "rev-vdW-DF2": 0.78, "RPBE": 0.65, "ωB97M-V": 1.02}, "agreement": "The 4 methods with dispersion agree on the sign, and span 0.58 eV, or 76% of r²SCAN+rVV10's value. RPBE, without dispersion, has the same sign as r²SCAN+rVV10."}], "notes": ["In the search for the surface with 3 CF₃COO on its Ti atom and 3 H on its O atoms, the learned potential met a form 1.29 eV below its own lowest, in which a ligand was no longer bonded to the reacting atom, and which DFT didn't calculate. That form was passed over, so the state may be metastable.", "With 3 CF₃COO, the Ti atom has moved 2.2 Å from its site, and is already partly removed.", "In the search for the surface with 4 CF₃COO on its Ti atom and 4 H on its O atoms, the learned potential met a form 0.30 eV below its own lowest, in which a ligand was no longer bonded to the reacting atom, and which DFT didn't calculate. That form was passed over, so the state may be metastable.", "With 4 CF₃COO, the Ti atom has moved 4.5 Å from its site, and is already partly removed."], "states": {"about": "All of these are r²SCAN+rVV10's, unless a key names another method. An atom's number is its place in the cell, and a bonded neighbour is any atom within about 1.3 times the sum of the covalent radii. A slab's gap and edges are those of the whole thin slab at its k-points, surface states and underside included, so they aren't the material's own. Where a molecule has no bound empty level, its LUMO is a state of its box. The dipole is the whole cell's, and is positive where its positive end is on top. Numbers differ from state to state. Positions are those of the reacting atom, its ligands and their bonded neighbours, or of the atoms around a vacancy, with the vacuum along +z.", "each": [{"state": "the starting surface", "formula": "Ti₃₆H₁₂O₇₈", "bonded_neighbours_Å": {"Ti98": "O86 1.79, O110 1.94, O109 1.94, O119 1.94, O118 1.94"}, "bonds_that_tie_it_to_the_surface_Å": {"Ti98": [1.79, 1.94, 1.94, 1.94, 1.94]}, "bader_charges_e": {"Ti98": 2.33}, "gap_eV": {"r²SCAN+rVV10": 2.27, "HSE06-D3(BJ)": 3.43}, "band_edges_from_the_vacuum_eV": {"r²SCAN+rVV10": {"highest_filled": -7.53, "lowest_empty": -5.26}, "HSE06-D3(BJ)": {"highest_filled": -8.27, "lowest_empty": -4.84}}, "dipole_e_Å": -0.52, "positions_Å": "O86 2.40 1.74 12.84; Ti98 2.40 1.73 14.64; O109 0.49 1.84 14.97; O110 2.87 3.58 14.97; O118 1.93 -0.13 14.95; O119 4.31 1.62 14.95"}, {"state": "the surface with 3 CF₃COO on its Ti atom and 3 H on its O atoms", "formula": "Ti₃₆C₆H₁₅O₈₄F₉", "other_starts_relaxed_by_dft_lie_higher_by_eV": [0.09, 0.17, 0.2], "bonded_neighbours_Å": {"Ti98": "O125 1.85, O118 1.93, O119 1.94, O127 1.98, O150 2.04, O135 2.08", "H134": "O126 1.03", "H142": "O110 0.98", "H143": "O122 0.97"}, "bonds_that_tie_it_to_the_surface_Å": {"Ti98": [1.85, 1.93, 1.94]}, "ligands'_bonds_to_metal_atoms_Å": ["CF₃COO: O127–Ti98 1.98", "CF₃COO: O135–Ti98 2.08, O141–Ti99 2.09", "CF₃COO: O144–Ti97 2.06, O150–Ti98 2.04"], "rise_from_its_starting_place_Å": 1.8, "bader_charges_e": {"Ti98": 2.36, "O127": -1.23, "O133": -1.19, "O135": -1.24, "O141": -1.22, "O144": -1.24, "O150": -1.22, "sum over the ligands": -2.04}, "gap_eV": {"r²SCAN+rVV10": 2.25, "HSE06-D3(BJ)": 3.4}, "dipole_e_Å": -0.83}, {"state": "the surface with 4 CF₃COO on its Ti atom and 4 H on its O atoms", "formula": "Ti₃₆C₈H₁₆O₈₆F₁₂", "other_starts_relaxed_by_dft_lie_higher_by_eV": [0.09, 0.27, 0.3], "bonded_neighbours_Å": {"Ti98": "O125 1.81, O126 1.92, O157 1.99, O128 2.00, O136 2.06, O143 2.17", "H127": "O124 0.96", "H135": "O110 0.98", "H150": "O109 0.99", "H158": "O119 0.98"}, "bonds_that_tie_it_to_the_surface_Å": {"Ti98": [1.81, 1.92]}, "ligands'_bonds_to_metal_atoms_Å": ["CF₃COO: O128–Ti98 2.00, O134–Ti99 2.08", "CF₃COO: O136–Ti98 2.06", "CF₃COO: O143–Ti98 2.17, O149–Ti101 2.06", "CF₃COO: O151–Ti102 2.09, O157–Ti98 1.99"], "rise_from_its_starting_place_Å": 2.74, "bader_charges_e": {"Ti98": 2.36, "O128": -1.22, "O134": -1.24, "O136": -1.2, "O142": -1.24, "O143": -1.2, "O149": -1.26, "O151": -1.24, "O157": -1.21, "sum over the ligands": -2.79}, "gap_eV": {"r²SCAN+rVV10": 2.22, "HSE06-D3(BJ)": 3.37}, "band_edges_from_the_vacuum_eV": {"r²SCAN+rVV10": {"highest_filled": -7.7, "lowest_empty": -5.49}, "HSE06-D3(BJ)": {"highest_filled": -8.46, "lowest_empty": -5.08}}, "dipole_e_Å": -0.63, "positions_Å": "Ti98 5.39 -0.10 17.38; Ti99 4.82 3.50 14.74; Ti101 6.22 -3.49 14.76; Ti102 8.61 -1.71 14.75; O109 0.35 1.80 15.19; O110 2.84 3.68 14.76; O119 4.39 1.58 14.79; O124 1.95 -2.68 16.16; O125 4.45 -0.78 16.00; O126 6.55 0.68 16.05; H127 2.35 -3.33 16.76; O128 5.39 1.75 18.15; C129 5.03 2.93 17.90; C130 4.86 3.80 19.17; F131 4.62 5.07 18.87; F132 3.81 3.33 19.87; F133 5.95 3.73 19.94; O134 4.77 3.46 16.82; H135 2.44 2.98 14.20; O136 3.53 0.07 18.25; C137 2.54 0.70 17.76; C138 1.18 0.40 18.43; F139 0.32 -0.10 17.49; F140 1.25 -0.49 19.41; F141 0.63 1.52 18.90; O142 2.54 1.51 16.83; O143 4.96 -2.06 18.21; C144 5.35 -3.14 17.73; C145 4.72 -4.43 18.31; F146 5.62 -5.38 18.48; F147 3.80 -4.89 17.39; F148 4.07 -4.22 19.44; O149 6.19 -3.32 16.82; H150 1.10 1.87 15.82; O151 8.53 -1.66 16.84; C152 8.12 -1.32 17.95; C153 8.95 -1.77 19.18; F154 10.04 -2.44 18.83; F155 9.31 -0.71 19.91; F156 8.19 -2.57 19.95; O157 7.08 -0.68 18.26; H158 3.66 1.43 15.42"}, {"state": "CF₃COOH", "formula": "C₂HO₂F₃", "bonded_neighbours_Å": {"H1": "O2 0.97"}, "bader_charges_e": {"H1": 0.61, "O8": -1.18}}, {"state": "the surface without its Ti atom and with 4 H in its place", "formula": "Ti₃₅H₁₆O₇₈", "other_starts_relaxed_by_dft_lie_higher_by_eV": [0.09, 0.17], "bonded_neighbours_Å": {"H126": "O121 0.96", "H127": "O108 0.97", "H128": "O118 0.97", "H129": "O122 0.96", "O86": "Ti68 1.83, Ti67 1.84", "O108": "H127 0.97, Ti97 1.98, Ti102 2.01", "O118": "H128 0.97, Ti98 1.96, Ti106 2.03", "O117": "Ti97 1.78, Ti105 1.89", "O109": "Ti98 1.80, Ti103 1.87"}, "gap_eV": {"r²SCAN+rVV10": 2.26, "HSE06-D3(BJ)": 3.42}, "dipole_e_Å": -0.21, "positions_Å": "O86 13.35 1.75 12.79; O108 11.35 1.88 14.92; O109 13.93 3.82 14.98; O117 12.80 -0.29 14.98; O118 15.39 1.63 15.00; O121 11.47 4.34 16.12; O122 13.82 6.12 16.15; H126 11.93 3.75 16.74; H127 12.23 2.10 14.55; H128 14.45 1.39 14.95; H129 13.35 6.72 16.75"}, {"state": "Ti(CF₃COO)₄", "formula": "TiC₈O₈F₁₂", "other_starts_relaxed_by_dft_lie_higher_by_eV": [0.07], "bonded_neighbours_Å": {"Ti1": "8 O at 2.05 to 2.13, C10 2.42, C3 2.42, C24 2.42, C17 2.42"}, "bader_charges_e": {"Ti1": 2.33, "O2": -1.15, "O8": -1.17, "O9": -1.17, "O15": -1.15, "O16": -1.15, "O22": -1.17, "O23": -1.15, "O29": -1.17}, "homo_lumo_gap_eV": {"r²SCAN+rVV10": 3.55, "HSE06-D3(BJ)": 4.91}, "positions_Å": "Ti1 10.27 10.01 9.81; O2 11.78 8.61 9.29; C3 11.03 8.22 8.36; C4 11.45 7.10 7.40; F5 10.56 6.10 7.48; F6 11.47 7.56 6.15; F7 12.65 6.63 7.71; O8 9.90 8.78 8.21; O9 9.80 8.53 11.16; C10 8.56 8.74 10.97; C11 7.54 7.89 11.74; F12 7.72 6.60 11.45; F13 7.72 8.06 13.06; F14 6.30 8.24 11.43; O15 8.21 9.63 10.17; O16 11.79 10.39 11.25; C17 11.05 11.27 11.72; C18 11.48 12.12 12.93; F19 10.60 11.96 13.92; F20 11.49 13.41 12.58; F21 12.69 11.77 13.36; O22 9.92 11.49 11.19; O23 9.30 11.41 8.54; C24 10.43 11.80 8.18; C25 10.61 12.92 7.15; F26 11.35 13.90 7.68; F27 9.44 13.41 6.77; F28 11.25 12.43 6.08; O29 11.46 11.24 8.68"}, {"state": "H₂O", "formula": "H₂O", "bonded_neighbours_Å": {"H1": "O2 0.96"}, "bader_charges_e": {"H1": 0.57, "O2": -1.14}}]}, "notes_on_the_results": {"doubts": ["Binding on this face swings with the number of layers. On the bare slab, split water is bound about 0.1 eV (8%) more strongly than the mean for six and seven layers, and NH₃ within 2% of it. The slab's highest filled level lies in its lower half, about 0.3 eV inside the upper half's gap.", "In the surface with 4 CF₃COO on its Ti atom and 4 H on its O atoms the ligands come within 2.9 Å of their periodic images, so its energy is that of a crowded layer."]}, "run_times": ["r²SCAN+rVV10 relaxation in our DFT code, with the learned potential PET-MAD choosing the steps, 15 runs (126 to 158 atoms): 40 to 228 s each on 16 vCPUs (AMD EPYC, Intel Xeon).", "r²SCAN+rVV10 single point in our DFT code, with a search for lower electronic states, 15 runs (126 to 158 atoms): 74 to 715 s each on 16 vCPUs (AMD EPYC, Intel Xeon).", "search for low forms with the learned potential PET-MAD and D3(BJ), 11 runs (129 to 158 atoms): 1,190 to 6,318 s each on 16 vCPUs (AMD EPYC, Intel Xeon).", "search for low forms with the learned potential PET-MAD and D3(BJ) (126 atoms): 2,694 s on 32 vCPUs (AMD EPYC).", "rev-vdW-DF2 single point in our DFT code, with a search for lower electronic states, 5 runs (126 to 158 atoms): 41 to 137 s each on 16 vCPUs (AMD EPYC, Intel Xeon).", "RPBE single point in our DFT code, with a search for lower electronic states, 5 runs (126 to 158 atoms): 26 to 64 s each on 16 vCPUs (AMD EPYC, Intel Xeon 6975P-C).", "HSE06-D3(BJ) single point in our DFT code, with a search for lower electronic states, 3 runs (126 to 129 atoms): 18 to 21 s each on one H200.", "ωB97M-V single point in our DFT code, with a search for lower electronic states, 3 runs (126 to 158 atoms): 35 to 40 s each on one H100.", "HSE06-D3(BJ) single point in our DFT code, with a search for lower electronic states, 2 runs (150 to 158 atoms): 19 to 21 s each on one H100.", "search for a molecule's low forms with the learned potential OrbMol-v2, 3 runs (3 to 29 atoms): 8 to 145 s each on 8 vCPUs (AMD EPYC, Intel Xeon).", "r²SCAN+rVV10 relaxation of a molecule in our DFT code, with the learned potential OrbMol-v2 choosing the steps, 4 runs (3 to 29 atoms): 14 to 131 s each on 16 vCPUs (AMD EPYC, Intel Xeon).", "r²SCAN+rVV10 single point of a molecule in our DFT code, with a search for lower electronic states, 2 runs (3 to 8 atoms): 32 to 38 s each on 8 vCPUs (AMD EPYC).", "rev-vdW-DF2 single point of a molecule in our DFT code, with a search for lower electronic states, 2 runs (3 to 8 atoms): 18 to 27 s each on 8 vCPUs (AMD EPYC).", "RPBE single point of a molecule in our DFT code, with a search for lower electronic states, 2 runs (3 to 8 atoms): 11 to 14 s each on 8 vCPUs (AMD EPYC).", "HSE06-D3(BJ) single point of a molecule in our DFT code, with a search for lower electronic states (8 atoms): 15 s on one H200.", "ωB97M-V single point of a molecule in our DFT code, with a search for lower electronic states (8 atoms): 19 s on one H200.", "ωB97M-V single point in our DFT code, with a search for lower electronic states, 2 runs (129 atoms): 35 to 38 s each on one H200.", "r²SCAN+rVV10 single point of a molecule in our DFT code, with a search for lower electronic states, 2 runs (29 atoms): 191 to 306 s each on 16 vCPUs (Intel Xeon).", "rev-vdW-DF2 single point of a molecule in our DFT code, with a search for lower electronic states (29 atoms): 56 s on 16 vCPUs (Intel Xeon).", "RPBE single point of a molecule in our DFT code, with a search for lower electronic states (29 atoms): 64 s on 16 vCPUs (Intel Xeon).", "HSE06-D3(BJ) single point of a molecule in our DFT code, with a search for lower electronic states (29 atoms): 301 s on 16 vCPUs (Intel Xeon).", "ωB97M-V single point of a molecule in our DFT code, with a search for lower electronic states (29 atoms): 759 s on 16 vCPUs (Intel Xeon).", "HSE06-D3(BJ) single point of a molecule in our DFT code, with a search for lower electronic states (3 atoms): 20 s on 8 vCPUs (AMD EPYC).", "ωB97M-V single point of a molecule in our DFT code, with a search for lower electronic states (3 atoms): 66 s on 8 vCPUs (AMD EPYC).", "r²SCAN+rVV10 single point of the bulk crystal in our DFT code, with a search for lower electronic states (6 atoms): 6 s on 16 vCPUs (AMD EPYC).", "rev-vdW-DF2 single point of the bulk crystal in our DFT code, with a search for lower electronic states (6 atoms): 5 s on 16 vCPUs (AMD EPYC).", "RPBE single point of the bulk crystal in our DFT code, with a search for lower electronic states (6 atoms): 4 s on 16 vCPUs (AMD EPYC).", "HSE06-D3(BJ) single point of the bulk crystal in our DFT code, with a search for lower electronic states (6 atoms): 14 s on one H100.", "ωB97M-V single point of the bulk crystal in our DFT code, with a search for lower electronic states (6 atoms): 13 s on one H200."]}